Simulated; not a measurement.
{"formula": "ScPaS4", "space_group": "C2/m", "property": "band gap", "method": {"name": "HSE06, without phonons or spin–orbit coupling, but for the values that name the coupling", "program": "dft", "known_error": "In our three tests on gaps that end in an empty f level, HSE06 without spin–orbit coupling lay 0 to 1.1 eV above the measured optical gap."}, "notes": ["The change that spin–orbit coupling makes to the gap is from HSE06 made self-consistent with it.", "Coordinates of k are in the reciprocal axes of the conventional cell.", "The remaining notes are on the crystal's structure and ground state.", "Few compounds of Pa have been made, so a missing competing phase is likelier than usual."], "values": {"band_gap_eV": 2.38, "gap_type": "direct", "valence_top_at": "zone-boundary point k = (1, 0, −0.5)", "conduction_bottom_at": "zone-boundary point k = (1, 0, −0.5)", "least_direct_gap_eV": 2.38, "band_gap_with_spin_orbit_eV": 2.27, "gap_type_with_spin_orbit": "indirect", "least_direct_gap_with_spin_orbit_eV": 2.34}, "structure": {"cell": {"a": 13.395, "b": 3.932, "c": 6.573, "beta": 119.72}, "sites": [["Sc", "2a", 0, 0, 0], ["Pa", "2d", 0, 0.5, 0.5], ["S", "4i", 0.1211, 0, 0.7923], ["S", "4i", 0.384, 0, 0.7198]], "relaxed_in": "r²SCAN+rVV10", "starting_structure": "a calculated one from the Alexandria database"}, "ground_state": {"method": "r²SCAN+rVV10", "program": "dft", "energy_above_hull_meV_per_atom": 54, "band_gap_eV": 1.48, "band_gap_with_spin_orbit_eV": 1.38, "magnetic_order": "none"}, "notes_on_the_results": {"notes": ["The conduction bands are as low at a point near k = (0.41, 0, −0.5), to within 0.01 eV."]}, "run_times": {"this_property": ["HSE06 single point with band energies, 2 runs (6 atoms): 21 s (36 k-points, bands at 2 k-points) and 83 s (108 k-points, bands at 5 k-points) on 16 vCPUs (Intel Xeon).", "HSE06+SOC single point with band energies (6 atoms, 36 k-points, bands at 2 k-points): 2.8 min on 16 vCPUs (Intel Xeon).", "Together these used 72 vCPU-minutes."]}}